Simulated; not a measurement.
{"formula": "MnSb2H4F16", "space_group": "P-1", "property": "Mössbauer parameters", "of": {"nucleus": "121Sb"}, "method": {"name": "r²SCAN+rVV10", "program": "dft", "known_error": "In our tests its isomer shifts missed 16 measured ones by 0.5 mm/s on average, and its quadrupole couplings missed 83 measured ones of various elements, three of them Sb's, by 10% in the median."}, "notes": ["The parameters are for atoms at rest. Velocities are for the γ ray of 37.13 keV. They are calculated without the U, on the structure and in the magnetic order that r²SCAN+U+rVV10 gave. The coupling is eQVzz, for the ground level's tabulated quadrupole moment Q of −543 mb (Stone, IAEA, INDC(NDS)-0833, 2021).", "The hyperfine field rests on the calculated magnetic order, leaves out its orbital and dipolar parts, and isn't given as a value. At Sb in Pd₂MnSb it was 15% too large (Phys. Rev. C 13, OSTI 7362589).", "The isomer shift is against InSb, from the density at the nucleus by a straight line that is fitted to the measured shifts of 16 sites. In our tests that line put InSb itself at +0.47 mm/s, and not at zero. How well it ranks similar crystals hasn't been tested.", "Spin–orbit coupling is left out, which can move the gradients at and beside Sb. In our tests it moved some heavy elements' by next to nothing, and Bi's in Bi₂Se₃ by over half.", "The gradients are those of the magnetic state, whose order, uneven filling of the orbitals or slight distortion can give a site a gradient or an asymmetry that the structure's symmetry forbids.", "The remaining notes are on the crystal's structure and ground state.", "In our tests on five chlorides and bromides, the gap in r²SCAN with a U was up to 1.5 eV too narrow. We have tested no fluoride, whose gap may be several eV too narrow.", "r²SCAN+U+rVV10 can choose the wrong magnetic order, or give one to a crystal that really has none."], "caution": "The crystal's structure or ground state is in some doubt; see the notes after the results.", "structure": {"cell": {"a": 5.049, "b": 5.874, "c": 9.14, "alpha": 89.61, "beta": 91.03, "gamma": 91.38}, "sites": [["Mn", "1a", 0, 0, 0], ["Sb", "2i", 0.4814, 0.7346, 0.7381], ["H", "2i", 0.061, 0.7416, 0.2426], ["H", "2i", 0.0243, 0.748, 0.4625], ["F", "2i", 0.087, 0.2511, 0.6229], ["F", "2i", 0.1416, 0.7524, 0.146], ["F", "2i", 0.1695, 0.7434, 0.6185], ["F", "2i", 0.2174, 0.2452, 0.1275], ["F", "2i", 0.3269, 0.9657, 0.8599], ["F", "2i", 0.321, 0.5196, 0.8614], ["F", "2i", 0.3556, 0.4887, 0.3704], ["F", "2i", 0.3594, 0.0305, 0.37]], "relaxed_in": "r²SCAN+U+rVV10 (U = 1.7 eV on Mn)", "starting_structure": "a guess, made by putting other elements into another crystal's structure, and relaxing or resizing it with learned potentials"}, "values": {"sites": {"Sb": {"isomer_shift_mm_per_s": 9.85, "quadrupole_coupling_mm_per_s": 4.38, "Vzz_1e21_V_per_m2": -9.98, "asymmetry": 0.64, "Vzz_axis": "towards a neighbouring F", "contact_hyperfine_field_T": null}}}, "ground_state": {"method": "r²SCAN+U+rVV10", "program": "dft", "energy_above_hull_meV_per_atom": 0, "magnetic_order": "ferromagnetic", "kind_of_order_is_decided_in_this_method": false}, "notes_on_the_results": {"notes": ["At Sb the calculation gives a contact hyperfine field of +13.3 T, counted as positive along the crystal's net spin moment.", "By Löwdin's projections, Sb's valence shell holds 0.88 s and 1.45 p electrons, of which the p orbital along the axis of Vzz holds 0.48 electrons, and the two across it 0.48 each on average. These counts move charge from anions to cations, so they compare only between sites with like neighbours, and to about 0.03 electron. In our tests an imbalance of under 0.2 electron followed the gradient poorly. In a few test crystals an s electron was worth about −19 mm/s of shift, and a p electron +1.", "The remaining notes are on the crystal's structure and ground state.", "The magnetic order is undecided, since the lowest states are too close to rank with confidence.", "The gap depends on the order: in r²SCAN+U+rVV10 and on the same k-points, another state, with opposed spins and no net moment, has a gap that is 0.06 eV wider."]}, "run_times": {"this_property": ["r²SCAN+rVV10 single point, 2 runs (23 atoms, spin-polarised): 13 s (36 k-points) and 25 s (140 k-points) on 16 vCPUs (Intel Xeon).", "r²SCAN+rVV10 single point with electric field gradients (23 atoms, 140 k-points, spin-polarised): 51 s on 16 vCPUs (Intel Xeon).", "r²SCAN+rVV10 single point (23 atoms, 140 k-points, spin-polarised): 78 s on 16 vCPUs (Intel Xeon).", "Together these used 45 vCPU-minutes."]}}